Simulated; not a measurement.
{"formula": "RbRe3Br10", "space_group": "C2/m", "property": "refractive index and optical absorption", "method": {"name": "r²SCAN+rVV10 by independent particles, moved to HSE06's gap, without excitons, local fields, phonons or spin–orbit coupling", "program": "dft", "known_error": "In our tests on 54 crystals with direct gaps over 1.2 eV, it missed the refractive index measured below the gap by 3% on average, while Abbe numbers were about a quarter too high, and absorption near the edge was often only half the measured."}, "notes": ["If p, d or f levels of Re form a band edge, spin–orbit coupling mixes them, which can brighten a weak or forbidden transition, though not one that parity forbids, and can shrink the spread between polarisations.", "The onsets share the error of HSE06's gap. We have no test on such crystals, and in our tests on other compounds of early transition metals HSE06 was usually wider than the measured gap, mostly an edge of absorption, by 0.4 to 1.0 eV.", "Coordinates of k are in the reciprocal axes of the conventional cell."], "caution": "Some of these results are doubtful; see the notes after them.", "structure": {"cell": {"a": 14.576, "b": 10.967, "c": 10.185, "beta": 92.38}, "sites": [["Rb", "4g", 0, 0.2139, 0], ["Re", "4i", 0.2363, 0, 0.8147], ["Re", "8j", 0.2016, 0.3899, 0.3702], ["Br", "4i", 0.071, 0, 0.7447], ["Br", "4i", 0.1579, 0, 0.053], ["Br", "4i", 0.3588, 0, 0.4311], ["Br", "4i", 0.3732, 0, 0.9685], ["Br", "8j", 0.0446, 0.3442, 0.2952], ["Br", "8j", 0.1572, 0.1611, 0.4949], ["Br", "8j", 0.2361, 0.2331, 0.8197]], "relaxed_in": "r²SCAN+rVV10", "starting_structure": "a calculated one from the Materials Project"}, "values": {"refractive_index_at_long_wavelengths": 2.53, "electronic_permittivity": 6.39, "refractive_index_at_589_nm": 2.71, "refractive_index_at_589_nm_by_polarisation": {"at 26° from c": 2.44, "along b": 2.86, "at 28° from a": 2.87}, "birefringence_at_long_wavelengths": 0.107, "birefringence_at_589_nm": 0.43, "abbe_number": null, "onset_of_direct_absorption_at_1_per_μm_eV": 1.54, "onset_above_band_gap_eV": 0.02, "onset_of_direct_absorption_at_10_per_μm_eV": 1.76, "direct_absorption_at_589_nm_per_μm": 7.1, "efficiency_of_an_ideal_solar_cell_0.5_μm_thick_by_direct_absorption_percent": 30.9}, "ground_state": {"method": "r²SCAN+rVV10", "program": "dft", "energy_above_hull_meV_per_atom": 18, "magnetic_order": "none"}, "notes_on_the_results": {"notes": ["Every transition is moved up by 0.48 eV, which makes the least direct gap 1.54 eV, as in HSE06. That is also its band gap, to within 0.02 eV.", "The transition across r²SCAN+rVV10's least direct gap, at a point near k = (0.83, 0, 0.36), is weak: its Kane energy 2|p|²/m is 0.03 eV, as a mean over polarisations. The first transition at that point whose mean Kane energy is 1 eV or more lies 2.37 eV higher.", "Some polarisation reaches 1 per μm at 1.54 eV, and at 2.34 eV all of them do, a spread of 0.81 eV. The first polarisation lies along b and the last at 34° from a, 90° apart.", "Up to 9 eV, the mean ε₂, smoothed, has 7 peaks, of which the lowest in energy and the most prominent are 2.5 at 1.8 eV, 5.4 at 2.8 eV, 5.8 at 5.8 eV and 5.5 at 6.9 eV.", "Light of 589 nm lies above the direct gap, so the index there is the real part of a complex one, which we haven't tested and which can change fast with the wavelength. The mean index rises by 0.5539 from 656 to 486 nm, for an Abbe number of 3.1, which doesn't count, since the crystal absorbs at or near those wavelengths.", "Sunlight (AM1.5G) offers 28.3 mA/cm² above the band gap of 1.52 eV, of which a film 500 nm thick on a mirror, with no reflection at its front, absorbs 27.5. With only the radiative loss of a perfect absorber with that gap, a film's efficiency would be 30.9%.", "The remaining notes are on the crystal's structure and ground state.", "At its size, the gap in r²SCAN+rVV10 is typically 20 to 40% too narrow, by our tests, and can be under half the real one."]}, "run_times": {"this_property": ["HSE06 single point with band energies (28 atoms, 12 k-points, bands at 4 k-points): 46 s on 32 vCPUs (AMD EPYC).", "r²SCAN+rVV10 single point with independent-particle optics, 2 runs (28 atoms, 24 k-points): 33 s (1 k-point for the optics, 74 empty bands) and 8.2 min (173 empty bands) on 16 vCPUs (AMD EPYC).", "Together these used 2.8 vCPU-hours."]}}